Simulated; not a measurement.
{"property": "how strain changes a hop's barrier", "host": "hcp Ru", "formula": "Ru", "defect": "Mn on a site of Ru paired with a vacancy of Ru", "symbol": "Mn_Ru–v_Ru", "method": "Plane-wave PAW DFT, in a supercell of 96 sites with 4×4×4 k-points, Methfessel–Paxton smearing of 0.2 eV and the defect's own symmetry, at 0 K and without vibrations, dispersion or spin–orbit coupling. The starts are the lowest form and the highest saddle of the lowest path for long-range travel that a search with elastic bands had found in r²SCAN, without strain and with an older build. That path keeps the vacancy within 3.8 Å of the guest. PBEsol relaxed the atoms to 0.005 eV/Å without strain, and to 0.01 at each strain of the series. The saddle, to twice those forces, came from a minimum-mode search on 2×2×2 k-points that tested its curvature and order once but not its ends, and was mostly followed by relaxations across that mode and our own Newton steps along it. r²SCAN and RPBE each moved the atoms again, without strain. Each method has its own lattice and elastic constants, and its cutoff's middle is 390 eV in PBEsol, 570 eV in r²SCAN and 390 eV in RPBE. Each relaxed cell was searched for lower electronic states of that symmetry. A strained one starts from the unstrained structure and magnetic order, so another form may come lower under strain. Dipoles come from the stress less the perfect supercell's, averaged over the defect's own symmetry.", "known_error": "This kind missed its check against measurements. The main methods missed five measured migration volumes, all small and four of them in metals, by 93% of their mean size on average, and one in its sign. PBEsol came within 15% on average of ten activation volumes of diffusion in Cu, Ag, Au and Al, but those are mostly the vacancy's formation. Five interstitials' anisotropies at rest in bcc metals came within 4% on average, though four were measured only as one range. No compound or saddle's anisotropy was checked. The k-mesh suits the barrier and the migration volume, in which its error mostly cancels, but is coarse for each state's own relaxation volume and dipole. ", "definitions": "Strain and stress are positive in tension. The conventional cell's a lies along x and its b in the plane of x and y, and tensors are listed as xx, yy, zz, yz, xz and xy. The elastic dipole is minus the formation energy's slope in the strain, with the atoms' chemical potentials fixed. The relaxation volume is that energy's slope in the pressure, where 1 Å³ is 6.24 meV/GPa. It's the crystal's change of volume at a fixed number of sites. An atom's listed neighbours are only its nearest, and may leave out bonds that are over about a tenth longer. So these volumes and the series leave out the new site that a vacancy's atom may take elsewhere, which its formation volume and enthalpy would include. The barrier is the saddle's energy over the lowest form's, which needn't lie beside it, and leaves out the defect's formation. The migration dipole is the saddle's less the mean over the lowest form's orientations, and a positive migration volume means that pressure raises the barrier. Under biaxial strain the crystal is a film on the named plane with a free face, and under uniaxial stress a bar along the named direction with free sides, both by linear elasticity. Slopes are for the printed orientation under each equivalent plane or direction. The series takes at each sign the one that lowers the energy most, as if the defect could turn, and does so for the form and the saddle separately, so it gives the easiest copy of this hop, which needn't be enough for long-range travel. The barrier's slopes hold only while a strain splits the lowest form's orientations by less than kT.", "notes": ["In this host the slopes under biaxial strain or uniaxial stress may depend on the k-mesh. In three of eight repeats on a finer k-mesh in non-cubic metals, a single defect's slope under biaxial strain or uniaxial stress moved by 12 to 17%, while its volume held.", "Another form lay within 0.15 eV of the lowest, and could fall below it under strain.", "At a biaxial strain of -2% in PBEsol, the lowest form may have changed its form, as its spin moved.", "At a biaxial strain of +2% in PBEsol, the lowest form may have changed its form, as its spin moved.", "At a biaxial strain of +2% in PBEsol, the saddle may have changed its form, as its spin moved."], "host_crystal": {"space_group": "P6_3/mmc", "a_b_c_Å": {"PBEsol": [2.691, 2.691, 4.247], "r²SCAN": [2.704, 2.704, 4.262], "RPBE": [2.734, 2.734, 4.312]}, "volume_per_atom_Å3": {"PBEsol": 13.32, "r²SCAN": 13.49, "RPBE": 13.96}, "bulk_modulus_GPa": {"PBEsol": 347, "r²SCAN": 338, "RPBE": 296}, "elastic_constants_in_PBEsol_GPa": {"C11": 630, "C12": 203, "C13": 189, "C33": 711, "C44": 209, "C66": 214}}, "lowest_form": {"structure_in_PBEsol": {"point_group_within_0.04_Å": "m", "in_words": "One Mn has 11 Ru at 2.60 to 2.69 Å, and lies on a site of Ru, which in the perfect crystal has 12 neighbours at a mean 2.66 Å. A site of Ru, which in the perfect crystal has 12 neighbours at a mean 2.66 Å, is empty, with 11 Ru at 2.58 to 2.68 Å and 1 Mn at 2.63 Å from its middle. The largest moments, in μB, are 1.74 on Mn.", "nearest_atoms_Å": ["Mn -0.67 0.39 -1.06", "Ru 0.66 -1.88 -1.04", "Ru 1.96 0.37 -1.04", "Ru 0.65 -0.38 -3.17", "Ru -0.68 1.93 -3.17", "Ru 0.67 -1.91 3.18", "Ru 1.99 0.37 3.18", "Ru -2.01 -0.38 -3.17", "Ru -0.65 0.37 3.18", "Ru -0.67 1.91 1.05", "Ru -1.99 -0.38 1.05", "Ru 0.67 2.70 -1.04", "Ru -2.01 -1.93 -1.04", "Ru 2.02 1.93 1.07", "Ru -0.67 -2.71 1.07", "Ru -2.02 2.71 -1.06", "Ru 2.01 -2.71 1.07", "Ru 3.35 -0.39 1.07", "Ru -3.35 0.39 -1.06"]}, "change_in_the_cell's_moment_μB": {"PBEsol": 1.4, "r²SCAN": 2.2, "RPBE": 1.9}, "guest's_moment_μB": {"PBEsol": 1.7, "r²SCAN": 3.3, "RPBE": 2.6}, "Bader_charges_and_volumes_in_PBEsol": "Mn +0.50 e and 10.7 Å³", "elastic_dipole_eV": {"PBEsol": [-13.4, -13.1, -11.8, -0.7, 1.1, 0.3], "r²SCAN": [-9.1, -9.2, -6.8, -0.3, 0.5, 0.0], "RPBE": [-9.8, -9.6, -7.9, -0.4, 0.8, 0.1]}, "relaxation_volume_Å3": {"PBEsol": -5.9, "r²SCAN": -4.0, "RPBE": -5.0}}, "saddle": {"structure_in_PBEsol": {"point_group_within_0.04_Å": "1", "in_words": "One Mn has 1 Ru at 2.29 Å and 8 Ru at 2.48 to 2.66 Å, and lies 0.20 Å from a site of Ru, which in the perfect crystal has 12 neighbours at a mean 2.66 Å. One Ru lies between the sites, with 1 Mn at 2.29 Å and 3 Ru at 2.42 to 2.58 Å. A site of Ru, which in the perfect crystal has 12 neighbours at a mean 2.66 Å, is empty, with 10 Ru at 2.60 to 2.77 Å and 1 Mn at 2.81 Å from its middle. A site of Ru, which in the perfect crystal has 12 neighbours at a mean 2.66 Å, is empty, with 10 Ru at 2.54 to 2.81 Å and 1 Mn at 2.86 Å from its middle.", "nearest_atoms_Å": ["Mn -1.05 1.22 -0.86", "Ru 0.24 -0.31 0.25", "Ru 1.82 1.19 -0.82", "Ru -0.99 -2.08 1.44", "Ru -0.94 2.67 -2.87", "Ru -2.27 0.33 -2.86", "Ru 0.39 0.30 -2.78", "Ru -2.29 3.45 -0.76", "Ru -3.61 1.11 -0.76", "Ru 1.76 -2.05 1.40", "Ru -0.93 2.61 1.33", "Ru 1.72 1.08 3.48", "Ru -0.91 -2.00 -2.87", "Ru -0.91 1.08 3.49", "Ru 0.41 -1.22 3.48", "Ru 1.73 -2.00 -2.87", "Ru 0.40 3.42 -0.75", "Ru -2.23 0.32 1.34", "Ru -2.23 -1.21 -0.74", "Ru 3.06 -1.22 -0.74"]}, "change_in_the_cell's_moment_μB": {"PBEsol": 0.0, "r²SCAN": 1.9, "RPBE": 1.3}, "guest's_moment_μB": {"PBEsol": 0.0, "r²SCAN": 3.0, "RPBE": 1.9}, "Bader_charges_and_volumes_in_PBEsol": "Mn +0.43 e and 9.8 Å³; Ru +0.01 e and 16.5 Å³", "elastic_dipole_eV": {"PBEsol": [-12.9, -6.5, -10.9, -4.9, -0.5, 0.7], "r²SCAN": [-9.1, -0.9, -5.2, -5.0, -0.2, 0.2], "RPBE": [-9.8, -3.2, -7.0, -4.6, -0.4, 0.5]}, "relaxation_volume_Å3": {"PBEsol": -4.6, "r²SCAN": -2.4, "RPBE": -3.6}}, "hop": {"largest_moves_between_its_ends": "Ru by (0.0, 1.5, 2.1) Å", "barrier_eV": {"PBEsol": 2.04, "r²SCAN": 2.21, "RPBE": 1.95}, "migration_dipole_eV": {"PBEsol": [0.4, 6.8, 0.9, -4.9, -0.5, 0.7], "r²SCAN": [0.1, 8.3, 1.6, -5.0, -0.2, 0.2], "RPBE": [0.0, 6.5, 0.9, -4.6, -0.4, 0.5]}, "migration_volume_Å3": {"PBEsol": 1.3, "r²SCAN": 1.6, "RPBE": 1.4}, "slopes_of_the_barrier": {"meV_per_%_of_biaxial_strain": {"(0 0 1)": {"PBEsol": -67, "r²SCAN": -75, "RPBE": -60}}, "meV_per_%_of_strain_under_uniaxial_stress": {"[1 0 0]": {"PBEsol": 16, "r²SCAN": 24, "RPBE": 19}, "[1 1 0]": {"PBEsol": -52, "r²SCAN": -56, "RPBE": -48}, "[0 1 0]": {"PBEsol": -38, "r²SCAN": -51, "RPBE": -38}}}, "classical_rates_with_an_assumed_prefactor_of_1e13_per_s": {"at_400_°C": {"log10_of_hops_per_s": {"PBEsol": -2.2, "r²SCAN": -3.5, "RPBE": -1.6}, "factor_at_1_GPa_of_pressure": {"PBEsol": 0.87, "r²SCAN": 0.84, "RPBE": 0.86}, "range_of_the_methods_in_decades": 1.9}}}, "agreement_of_the_methods": "Each of the defect's volumes and slopes has 3 methods. Of the 7 that aren't close to zero, they agree on every sign, and their range is a median 27% of the largest size.", "series_in_PBEsol": {"hydrostatic_pressure": {"volume_change_%": [-1.5, 0.0, 1.5], "pressure_GPa": [5.41, 0.0, -5.01], "lowest_form": {"mean_distance_from_Mn_to_its_11_nearest_Ru_Å": [2.619, 2.637, 2.654], "mean_distance_from_an_empty_site_of_Ru_to_its_neighbours_Å": [2.619, 2.637, 2.656]}, "saddle": {"mean_distance_from_Mn_to_its_5_nearest_Ru_Å": [2.468, 2.478, 2.488], "mean_distance_from_an_empty_site_of_Ru_to_its_neighbours_less_any_that_has_left_its_site_Å": [2.666, 2.683, 2.699]}, "barrier_eV": [2.081, 2.037, 1.998]}, "biaxial_strain_on_(0 0 1)": {"strain_%": [-2.0, -1.0, 0.0, 1.0, 2.0], "stress_GPa": [-16.55, -7.79, 0.0, 6.87, 12.88], "volume_change_per_unit_strain": 1.47, "lowest_form": {"mean_distance_from_Mn_to_its_11_nearest_Ru_Å": [2.602, 2.619, 2.637, 2.654, 2.672], "mean_distance_from_an_empty_site_of_Ru_to_its_neighbours_Å": [2.607, 2.622, 2.637, 2.653, 2.669]}, "saddle": {"mean_distance_from_Mn_to_its_5_nearest_Ru_Å": [2.454, 2.466, 2.478, 2.491, 2.506], "mean_distance_from_an_empty_site_of_Ru_to_its_neighbours_less_any_that_has_left_its_site_Å": [2.651, 2.667, 2.683, 2.699, 2.715]}, "barrier_eV": [2.137, 2.098, 2.037, 1.967, 1.894]}, "uniaxial_stress_along_[1 0 0]_unless_another_is_named": {"strain_%": [-1.0, 0.0, 1.0], "stress_GPa": [-5.65, 0.0, 5.15], "volume_change_per_unit_strain": 0.54, "lowest_form": {"direction": ["[1 0 0]", null, "[1 1 0]"], "mean_distance_from_Mn_to_its_11_nearest_Ru_Å": [2.63, 2.637, 2.642], "mean_distance_from_an_empty_site_of_Ru_to_its_neighbours_Å": [2.631, 2.637, 2.643]}, "saddle": {"direction": ["[1 0 0]", null, "[1 1 0]"], "mean_distance_from_Mn_to_its_5_nearest_Ru_Å": [2.478, 2.478, 2.483], "mean_distance_from_an_empty_site_of_Ru_to_its_neighbours_less_any_that_has_left_its_site_Å": [2.676, 2.683, 2.688]}, "barrier_eV": [2.018, 2.037, 1.987]}}, "run_times": ["PBEsol relaxation and search for lower states of the perfect supercell, in the DFT code (96 atoms): 56 s on 32 vCPUs (AMD EPYC).", "PBEsol relaxation and search for lower states, in the DFT code (95 atoms): 621 s on 32 vCPUs (Intel Xeon).", "PBEsol relaxations and searches for lower states under strain of the perfect supercell, in the DFT code, 4 runs (96 atoms): 111 to 215 s each on 32 vCPUs (AMD EPYC).", "PBEsol relaxations and searches for lower states under strain, in the DFT code, 3 runs (95 atoms): 899 to 1,766 s each on 32 vCPUs (AMD EPYC).", "PBEsol saddle search, in the DFT code (95 atoms): 1,109 s on 32 vCPUs (AMD EPYC).", "PBEsol saddle search and search for lower states, in the DFT code (95 atoms): 1,164 s on 32 vCPUs (AMD EPYC).", "PBEsol saddle searches and searches for lower states under strain, in the DFT code, 3 runs (95 atoms): 2,288 to 5,862 s each on 32 vCPUs (AMD EPYC, Intel Xeon).", "r²SCAN relaxation and search for lower states of the perfect supercell, in the DFT code (96 atoms): 124 s on 32 vCPUs (AMD EPYC).", "r²SCAN relaxation and search for lower states, in the DFT code (95 atoms): 701 s on 32 vCPUs (AMD EPYC).", "r²SCAN saddle search and search for lower states, in the DFT code, in which at least one calculation stopped for want of memory (95 atoms): 1,909 s on 32 vCPUs (AMD EPYC).", "r²SCAN saddle search and search for lower states, in the DFT code (95 atoms): 3,139 s on 32 vCPUs (Intel Xeon).", "RPBE relaxation and search for lower states of the perfect supercell, in the DFT code (96 atoms): 60 s on 32 vCPUs (AMD EPYC).", "RPBE relaxation and search for lower states, in the DFT code (95 atoms): 482 s on 32 vCPUs (AMD EPYC).", "RPBE saddle search and search for lower states, in the DFT code (95 atoms): 729 s on 32 vCPUs (AMD EPYC)."]}